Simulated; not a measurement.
{"formula": "CsBeAsO4", "space_group": "Pna2_1", "property": "infrared spectrum", "method": {"name": "r²SCAN, from the harmonic vibrations at Γ and the Born charges", "program": "dft", "known_error": "In our tests of r²SCAN on 200 measured infrared and Raman lines of 41 crystals, half of the frequencies were within 1.6% and nine in ten within 7%, soft ones worst, but no intensity was compared with a measurement."}, "notes": ["By symmetry, the optical modes are 21A2, seen in Raman spectra alone; and 20A1 + 20B1 + 20B2, seen in both Raman and infrared spectra.", "Only a few kinds of bond are examined in naming a mode's motion, so it may also stretch others.", "The lines are at their harmonic, transverse frequencies. Stability away from Γ wasn't calculated. Intensities are areas, averaged over directions and for a mole of the formula as it's written. A relative one has the largest as 100, and is null where symmetry forbids the line. Brackets give the direction of the field that is absorbed. Only the main shares of the kinetic energy are given.", "The remaining notes are on the crystal's structure and ground state.", "The gap in r²SCAN is typically 20 to 30% too narrow, by our tests."], "caution": "Some of these results are doubtful; see the notes after them.", "values": {"infrared_active_lines": 60, "strongest_line_cm-1": 848, "its_intensity_km_per_mol": 701, "total_intensity_km_per_mol": 4574, "highest_polar_longitudinal_frequency_cm-1": 1030, "lines": [{"frequency_cm-1": 17, "symmetry": "A2", "relative_intensity": null, "raman_active": true, "kinetic_energy": "O 53%, Cs 38%"}, {"frequency_cm-1": 38, "symmetry": "A1 (∥ c)", "relative_intensity": 0, "raman_active": true, "kinetic_energy": "O 54%, As 29%"}, {"frequency_cm-1": 53, "symmetry": "B1 (∥ a)", "relative_intensity": 0, "raman_active": true, "kinetic_energy": "Cs 95%"}, {"frequency_cm-1": 56, "symmetry": "B1 (∥ a)", "relative_intensity": 0, "raman_active": true, "kinetic_energy": "Cs 76%, O 19%"}, {"frequency_cm-1": 58, "symmetry": "B2 (∥ b)", "relative_intensity": 0, "raman_active": true, "kinetic_energy": "Cs 76%, O 16%"}, {"frequency_cm-1": 61, "symmetry": "A1 (∥ c)", "relative_intensity": 0, "raman_active": true, "kinetic_energy": "Cs 94%"}, {"frequency_cm-1": 66, "symmetry": "A2", "relative_intensity": null, "raman_active": true, "kinetic_energy": "Cs 89%"}, {"frequency_cm-1": 66, "symmetry": "A1 (∥ c)", "relative_intensity": 0, "raman_active": true, "kinetic_energy": "Cs 87%"}, {"frequency_cm-1": 71, "symmetry": "A2", "relative_intensity": null, "raman_active": true, "kinetic_energy": "Cs 90%"}, {"frequency_cm-1": 76, "symmetry": "B2 (∥ b)", "relative_intensity": 0, "raman_active": true, "kinetic_energy": "Cs 90%"}, {"frequency_cm-1": 82, "symmetry": "A2", "relative_intensity": null, "raman_active": true, "kinetic_energy": "Cs 73%, O 23%"}, {"frequency_cm-1": 86, "symmetry": "B1 (∥ a)", "relative_intensity": 4, "raman_active": true, "kinetic_energy": "Cs 44%, O 31%, As 22%"}, {"frequency_cm-1": 86, "symmetry": "B2 (∥ b)", "relative_intensity": 3, "raman_active": true, "kinetic_energy": "Cs 58%, As 20%, O 20%"}, {"frequency_cm-1": 90, "symmetry": "A1 (∥ c)", "relative_intensity": 3, "raman_active": true, "kinetic_energy": "Cs 48%, As 25%, O 25%"}, {"frequency_cm-1": 94, "symmetry": "B2 (∥ b)", "relative_intensity": 0, "raman_active": true, "kinetic_energy": "O 44%, As 40%"}, {"frequency_cm-1": 107, "symmetry": "A2", "relative_intensity": null, "raman_active": true, "kinetic_energy": "O 49%, As 39%"}, {"frequency_cm-1": 109, "symmetry": "B1 (∥ a)", "relative_intensity": 0, "raman_active": true, "kinetic_energy": "O 57%, Cs 24%, As 17%"}, {"frequency_cm-1": 116, "symmetry": "B1 (∥ a)", "relative_intensity": 0, "raman_active": true, "kinetic_energy": "O 67%, As 20%"}, {"frequency_cm-1": 117, "symmetry": "B2 (∥ b)", "relative_intensity": 0, "raman_active": true, "kinetic_energy": "O 82%"}, {"frequency_cm-1": 150, "symmetry": "A1 (∥ c)", "relative_intensity": 0, "raman_active": true, "kinetic_energy": "O 78%"}, {"frequency_cm-1": 161, "symmetry": "B2 (∥ b)", "relative_intensity": 0, "raman_active": true, "kinetic_energy": "As 51%, O 41%"}, {"frequency_cm-1": 172, "symmetry": "A1 (∥ c)", "relative_intensity": 0, "raman_active": true, "kinetic_energy": "As 58%, O 37%"}, {"frequency_cm-1": 181, "symmetry": "B2 (∥ b)", "relative_intensity": 0, "raman_active": true, "kinetic_energy": "O 97%"}, {"frequency_cm-1": 188, "symmetry": "A2", "relative_intensity": null, "raman_active": true, "kinetic_energy": "O 60%, As 39%"}, {"frequency_cm-1": 192, "symmetry": "B1 (∥ a)", "relative_intensity": 0, "raman_active": true, "kinetic_energy": "O 62%, As 34%"}, {"frequency_cm-1": 212, "symmetry": "A2", "relative_intensity": null, "raman_active": true, "kinetic_energy": "O 64%, As 34%"}, {"frequency_cm-1": 221, "symmetry": "B1 (∥ a)", "relative_intensity": 0, "raman_active": true, "kinetic_energy": "O 64%, As 34%"}, {"frequency_cm-1": 222, "symmetry": "A1 (∥ c)", "relative_intensity": 2, "raman_active": true, "kinetic_energy": "O 96%"}, {"frequency_cm-1": 236, "symmetry": "B2 (∥ b)", "relative_intensity": 0, "raman_active": true, "kinetic_energy": "O 98%"}, {"frequency_cm-1": 245, "symmetry": "A2", "relative_intensity": null, "raman_active": true, "kinetic_energy": "O 50%, As 49%"}, {"frequency_cm-1": 252, "symmetry": "A1 (∥ c)", "relative_intensity": 1, "raman_active": true, "kinetic_energy": "O 94%"}, {"frequency_cm-1": 268, "symmetry": "A2", "relative_intensity": null, "raman_active": true, "kinetic_energy": "O 90%"}, {"frequency_cm-1": 272, "symmetry": "B1 (∥ a)", "relative_intensity": 4, "raman_active": true, "kinetic_energy": "O 87%"}, {"frequency_cm-1": 293, "symmetry": "A2", "relative_intensity": null, "raman_active": true, "kinetic_energy": "O 83%, As 15%"}, {"frequency_cm-1": 296, "symmetry": "A1 (∥ c)", "relative_intensity": 6, "raman_active": true, "kinetic_energy": "O 90%"}, {"frequency_cm-1": 299, "symmetry": "B1 (∥ a)", "relative_intensity": 0, "raman_active": true, "kinetic_energy": "O 89%"}, {"frequency_cm-1": 316, "symmetry": "B2 (∥ b)", "relative_intensity": 7, "raman_active": true, "kinetic_energy": "O 87%"}, {"frequency_cm-1": 328, "symmetry": "A2", "relative_intensity": null, "raman_active": true, "kinetic_energy": "O 77%"}, {"frequency_cm-1": 335, "symmetry": "A1 (∥ c)", "relative_intensity": 0, "raman_active": true, "kinetic_energy": "O 71%, As 24%"}, {"frequency_cm-1": 350, "symmetry": "B2 (∥ b)", "relative_intensity": 18, "raman_active": true, "kinetic_energy": "O 83%"}, {"frequency_cm-1": 350, "symmetry": "B1 (∥ a)", "relative_intensity": 10, "raman_active": true, "kinetic_energy": "O 74%, As 18%"}, {"frequency_cm-1": 364, "symmetry": "B1 (∥ a)", "relative_intensity": 10, "raman_active": true, "kinetic_energy": "O 81%"}, {"frequency_cm-1": 375, "symmetry": "A1 (∥ c)", "relative_intensity": 24, "raman_active": true, "kinetic_energy": "O 77%"}, {"frequency_cm-1": 379, "symmetry": "A2", "relative_intensity": null, "raman_active": true, "kinetic_energy": "O 79%"}, {"frequency_cm-1": 392, "symmetry": "B2 (∥ b)", "relative_intensity": 0, "raman_active": true, "kinetic_energy": "O 70%, As 26%"}, {"frequency_cm-1": 399, "symmetry": "A2", "relative_intensity": null, "raman_active": true, "kinetic_energy": "O 72%, Be 16%"}, {"frequency_cm-1": 409, "symmetry": "B1 (∥ a)", "relative_intensity": 4, "raman_active": true, "kinetic_energy": "O 87%"}, {"frequency_cm-1": 416, "symmetry": "A1 (∥ c)", "relative_intensity": 6, "raman_active": true, "kinetic_energy": "O 77%, As 15%"}, {"frequency_cm-1": 425, "symmetry": "A2", "relative_intensity": null, "raman_active": true, "kinetic_energy": "O 88%"}, {"frequency_cm-1": 426, "symmetry": "A1 (∥ c)", "relative_intensity": 10, "raman_active": true, "kinetic_energy": "O 82%"}, {"frequency_cm-1": 433, "symmetry": "B2 (∥ b)", "relative_intensity": 9, "raman_active": true, "kinetic_energy": "O 85%"}, {"frequency_cm-1": 459, "symmetry": "B2 (∥ b)", "relative_intensity": 7, "raman_active": true, "kinetic_energy": "O 72%, As 25%"}, {"frequency_cm-1": 465, "symmetry": "B1 (∥ a)", "relative_intensity": 12, "raman_active": true, "kinetic_energy": "O 70%, As 28%"}, {"frequency_cm-1": 626, "symmetry": "B1 (∥ a)", "relative_intensity": 51, "raman_active": true, "kinetic_energy": "Be 86%", "motion": "stretches Be–O"}, {"frequency_cm-1": 626, "symmetry": "B2 (∥ b)", "relative_intensity": 13, "raman_active": true, "kinetic_energy": "Be 80%", "motion": "stretches Be–O"}, {"frequency_cm-1": 637, "symmetry": "A1 (∥ c)", "relative_intensity": 2, "raman_active": true, "kinetic_energy": "Be 86%", "motion": "stretches Be–O"}, {"frequency_cm-1": 640, "symmetry": "A2", "relative_intensity": null, "raman_active": true, "kinetic_energy": "Be 71%, O 25%"}, {"frequency_cm-1": 655, "symmetry": "B2 (∥ b)", "relative_intensity": 45, "raman_active": true, "kinetic_energy": "Be 80%, O 16%", "motion": "stretches Be–O"}, {"frequency_cm-1": 660, "symmetry": "B1 (∥ a)", "relative_intensity": 9, "raman_active": true, "kinetic_energy": "Be 63%, O 37%"}, {"frequency_cm-1": 665, "symmetry": "A1 (∥ c)", "relative_intensity": 33, "raman_active": true, "kinetic_energy": "Be 82%", "motion": "stretches Be–O"}, {"frequency_cm-1": 677, "symmetry": "B2 (∥ b)", "relative_intensity": 1, "raman_active": true, "kinetic_energy": "Be 82%", "motion": "stretches Be–O"}, {"frequency_cm-1": 682, "symmetry": "A2", "relative_intensity": null, "raman_active": true, "kinetic_energy": "Be 80%", "motion": "stretches Be–O"}, {"frequency_cm-1": 686, "symmetry": "B1 (∥ a)", "relative_intensity": 0, "raman_active": true, "kinetic_energy": "Be 80%", "motion": "stretches Be–O"}, {"frequency_cm-1": 693, "symmetry": "A1 (∥ c)", "relative_intensity": 20, "raman_active": true, "kinetic_energy": "Be 76%, O 15%", "motion": "stretches Be–O"}, {"frequency_cm-1": 711, "symmetry": "A2", "relative_intensity": null, "raman_active": true, "kinetic_energy": "Be 74%, O 19%", "motion": "stretches Be–O"}, {"frequency_cm-1": 830, "symmetry": "B2 (∥ b)", "relative_intensity": 6, "raman_active": true, "kinetic_energy": "O 83%", "motion": "stretches As–O"}, {"frequency_cm-1": 830, "symmetry": "A1 (∥ c)", "relative_intensity": 100, "raman_active": true, "kinetic_energy": "O 83%", "motion": "stretches As–O"}, {"frequency_cm-1": 830, "symmetry": "A2", "relative_intensity": null, "raman_active": true, "kinetic_energy": "O 82%, As 16%", "motion": "stretches As–O"}, {"frequency_cm-1": 831, "symmetry": "B1 (∥ a)", "relative_intensity": 2, "raman_active": true, "kinetic_energy": "O 83%, As 17%", "motion": "stretches As–O"}, {"frequency_cm-1": 845, "symmetry": "A1 (∥ c)", "relative_intensity": 8, "raman_active": true, "kinetic_energy": "O 86%", "motion": "stretches As–O"}, {"frequency_cm-1": 848, "symmetry": "B2 (∥ b)", "relative_intensity": 100, "raman_active": true, "kinetic_energy": "O 83%", "motion": "stretches As–O"}, {"frequency_cm-1": 866, "symmetry": "B1 (∥ a)", "relative_intensity": 93, "raman_active": true, "kinetic_energy": "O 84%", "motion": "stretches As–O"}, {"frequency_cm-1": 871, "symmetry": "A1 (∥ c)", "relative_intensity": 0, "raman_active": true, "kinetic_energy": "O 85%", "motion": "stretches As–O"}, {"frequency_cm-1": 873, "symmetry": "A2", "relative_intensity": null, "raman_active": true, "kinetic_energy": "O 84%", "motion": "stretches As–O"}, {"frequency_cm-1": 932, "symmetry": "B1 (∥ a)", "relative_intensity": 0, "raman_active": true, "kinetic_energy": "O 79%", "motion": "stretches As–O and Be–O"}, {"frequency_cm-1": 936, "symmetry": "B2 (∥ b)", "relative_intensity": 5, "raman_active": true, "kinetic_energy": "O 89%", "motion": "stretches As–O"}, {"frequency_cm-1": 946, "symmetry": "A1 (∥ c)", "relative_intensity": 0, "raman_active": true, "kinetic_energy": "O 97%", "motion": "stretches As–O"}, {"frequency_cm-1": 949, "symmetry": "A2", "relative_intensity": null, "raman_active": true, "kinetic_energy": "O 87%", "motion": "stretches As–O and Be–O"}, {"frequency_cm-1": 964, "symmetry": "A2", "relative_intensity": null, "raman_active": true, "kinetic_energy": "O 83%", "motion": "stretches As–O"}, {"frequency_cm-1": 994, "symmetry": "B2 (∥ b)", "relative_intensity": 0, "raman_active": true, "kinetic_energy": "O 82%", "motion": "stretches As–O and Be–O"}, {"frequency_cm-1": 1001, "symmetry": "B1 (∥ a)", "relative_intensity": 24, "raman_active": true, "kinetic_energy": "O 83%", "motion": "stretches As–O and Be–O"}]}, "structure": {"cell": {"a": 9.412, "b": 8.846, "c": 5.167}, "sites": [["Cs", "4a", 0.0061, 0.1826, 0], ["Be", "4a", 0.1706, 0.405, 0.4993], ["As", "4a", 0.1742, 0.5858, 0.9977], ["O", "4a", -0.0001, 0.6225, 0.9823], ["O", "4a", 0.2228, 0.4464, 0.7921], ["O", "4a", 0.2239, 0.538, 0.3003], ["O", "4a", 0.2416, 0.2445, 0.4081]], "relaxed_in": "r²SCAN", "starting_structure": "a measured one from the Crystallography Open Database"}, "ground_state": {"method": "r²SCAN", "program": "dft", "energy_above_hull_meV_per_atom": 0, "magnetic_order": "none"}, "notes_on_the_results": {"notes": ["The second strongest line, at 830 cm⁻¹, is 100% as strong as the strongest, so a small error could make them change places.", "The Born charges, as means over directions and each element's atoms, are 1.35 for Cs, 2.18 for Be, 3.40 for As and −1.73 for O. A line's dipole needn't follow from the mean Born charges, since their principal values run from −2.84 to −1.11 for O.", "The lowest vibration at Γ, at 17 cm⁻¹, is too near zero to tell whether the crystal would distort."]}, "run_times": {"this_property": ["r²SCAN DFPT Γ-point phonons, permittivity and Born charges with their ground state (28 atoms, 24 k-points, further k-points of its own for the field's response): 2.2 min on 16 vCPUs (Intel Xeon)."]}}